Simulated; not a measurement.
{"formula": "V5S4", "space_group": "I4/m", "property": "dilute substitutional solute", "of": {"solute": "C", "on_the_site_of": "S"}, "method": {"name": "r²SCAN supercell, relaxed in a fixed cell and corrected for its strain", "program": "dft", "known_error": "In pure non-magnetic metals, plain r²SCAN missed 22 measured heats of solution by 0.13 eV on average and up to 0.5, 32 changes of volume by 0.6 Å³ and up to 3.8, with transition metals' the worst, and 18 bindings with a vacancy by 0.07 eV and up to 0.2, and all three heats at saturation were 0.3 to 0.7 eV too high; no compound was checked; no magnet was checked in this functional."}, "notes": ["One atom of C took the place of one of S in an antiferromagnetic supercell of 54 atoms that repeats every 9.6 Å, and the atoms were relaxed in the fixed cell.", "The remaining notes are on the crystal's structure and ground state.", "r²SCAN can give a metal moments that are too large, or that the real one lacks, and can choose the wrong order."], "structure": {"cell": {"a": 9.061, "c": 3.248}, "sites": [["V", "2a", 0, 0, 0], ["V", "8h", 0.3017, 0.3799, 0], ["S", "8h", 0.0641, 0.2697, 0]], "relaxed_in": "r²SCAN", "starting_structure": "a measured one from the Crystallography Open Database"}, "values": {"replaces": "S", "heat_of_solution_from_its_element_eV": 0.04, "chemical_potential_of_the_replaced_atom_for_that_heat_from_its_element_eV": -2.64, "heat_of_solution_at_saturation_eV": 1.73, "change_of_volume_Å3_per_solute_atom": -6.3, "solute_moment_μB": 0.1}, "ground_state": {"method": "r²SCAN", "program": "dft", "energy_above_hull_meV_per_atom": 96, "magnetic_order": "antiferromagnetic"}, "notes_on_the_results": {"notes": ["Its heat of solution on S is 0.04 eV, counted from graphite (space group P6_3/mmc). By these energies the host lies above a mixture of other phases, and so can't grow in equilibrium. The conditions that those would set stand in for its growth, with a chemical potential, counted from the element at 0 K, of −2.64 eV for S. At saturation the heat on S is 1.73 eV, with chemical potentials, counted from the elements at 0 K, of −1.69 eV for C and −2.64 eV for S, in equilibrium with elemental V, solid VS from the Materials Project and solid V₂C from the Materials Project. The higher the heat at saturation, the less dissolves there. The other elements' sites weren't calculated, and may be cheaper. The host lies 96 meV per atom above its competing phases of other formulas, and is taken as level with them for the chemical potentials, which is a convention: setting them by the host and some of those phases could move a heat by many times that much.", "Relaxing moves the nearest atoms: 6 V by between 0.24 Å inwards and 0.08 Å outwards. The C ends 0.43 Å off the site, and as nearest neighbours has 6 V at 2.08 to 2.43 Å. By the cell's stress and the host's bulk modulus, each atom of C would shrink the crystal by 6.3 Å³, or 43% of a mean atom's volume. The C has a moment of 0.13 μB. A real solute's may fluctuate or be screened, which this calculation can't show, and its size and heat depend on it. The cell has a net moment of 1.20 μB, along the solute's.", "No site between the atoms was calculated. The cell was relaxed again after the C had been pushed 0.3 Å off its place, so that no symmetry could hold it. That gained no more than 0.02 eV. A lower form may still have been missed. Zero-point motion and the entropy of vibrations are left out."]}, "run_times": {"this_property": ["Choice of a supercell: 3 s on 16 vCPUs (Intel Xeon).", "r²SCAN single point (18 atoms, 630 k-points, spin-polarised): 46 s on 16 vCPUs (AMD EPYC).", "r²SCAN single point, 3 runs (spin-polarised): from 61 s (18 atoms, 630 k-points) to 8.6 min (54 atoms, 210 k-points) on 16 vCPUs (AMD EPYC), summing to 11 min.", "r²SCAN relaxation in a fixed cell, 3 runs (54 atoms, 3×3×3 k-mesh, spin-polarised): from 3.0 min (5 steps) to 4.6 min (9 steps) on 16 vCPUs (AMD EPYC), summing to 11 min.", "Together these used 5.9 vCPU-hours.", "Its runs, timed or not, include those on the perfect crystal, but not any shared ones behind its elements' energies and its competing phases."]}}